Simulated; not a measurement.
{"formula": "Ti3CPN", "space_group": "P-3m1", "property": "optical response and colour of a metal", "method": {"name": "r²SCAN", "program": "dft", "known_error": "In our tests on 21 metals, its reflectance near 633 nm missed the measured one by 4 percentage points in the median, but by 19 to 28 in copper, TiN and AuAl₂, and in an earlier test by 38 in VN."}, "notes": ["The spectrum is that of independent particles, without local fields or spin–orbit coupling. The free electrons' damping isn't calculated, but taken as 0.1 eV. The transitions between bands are smeared by 0.1 eV, and their lifetimes, which would smooth peaks and dips, are left out.", "A reflectance is a flat surface's at normal incidence, and the colour is that of its mirror reflection in daylight. They and ε are means over polarisations. The film is free-standing and has that mean ε, and the sunlight is AM1.5G. The sphere is far smaller than the wavelength, and a value for a range is a mean over photon energy.", "The lowest plasmon is taken as the first energy at which ε₁ rises through zero with an ε₂ under 2, or under 5 if that zero is sharp. The strongest peak of energy loss can lie far higher. Over 8 eV ε₁ often grazes zero, so the plasmon can be many eV wide, and another zero could have counted. Its energy hasn't been tested against measurement."], "structure": {"cell": {"a": 3.13, "c": 16.238}, "sites": [["Ti", "1a", 0, 0, 0], ["Ti", "1b", 0, 0, 0.5], ["Ti", "2d", "1/3", "2/3", 0.1407], ["Ti", "2d", "1/3", "2/3", 0.354], ["C", "2d", "1/3", "2/3", 0.5779], ["P", "2c", 0, 0, 0.2459], ["N", "2d", "1/3", "2/3", 0.9256]], "relaxed_in": "r²SCAN", "starting_structure": "a calculated one from the Open Quantum Materials Database"}, "values": {"unscreened_plasma_energy_of_free_electrons_eV": 2.57, "least_unscreened_plasma_energy_over_polarisations_eV": 2.39, "polarisation_of_plasmon_and_onset": "none, as they are those of the mean ε", "lowest_plasmon_eV": 21.82, "interband_onset_eV": null, "reflectance_percent": {"450 nm": 48, "550 nm": 52, "633 nm": 57, "650 nm": 58}, "permittivity_at_633_nm": {"ε1": -5.0, "ε2": 18}, "interband_ε2": {"0.5 eV": 100, "0.75 eV": 67, "1 eV": 48, "1.25 eV": 43, "1.5 eV": 29, "2 eV": 17, "3 eV": 11, "5 eV": 8.8}, "plasmonic_quality_−ε1/ε2_at_633_nm": 0.28, "colour_CIELAB": {"L*": 78, "a*": -1, "b*": 4, "C*": 4}, "sunlight_absorbed_by_an_opaque_piece_percent": 39, "daylight_through_a_10_nm_film_percent": 26, "width_of_hyperbolic_range_eV": 0.0, "absorption_of_a_small_sphere_in_water_um2_per_um3": {"400 to 700 nm": 18, "700 to 1350 nm": 4.4}, "mean_interband_ε2_from_800_to_2500_nm": 54}, "ground_state": {"method": "r²SCAN", "program": "dft", "energy_above_hull_meV_per_atom": 65, "magnetic_order": "none"}, "notes_on_the_results": {"notes": ["The free electrons' plasma energy is 2.57 eV (2.7 across c and 2.4 along c). The mean ε₁ first rises through zero at 0.21 eV, but with an ε₂ of 145 that is too damped to count as a plasmon. The lowest zero that is sharp, or has little loss, is the plasmon at 21.82 eV.", "The mean ε₂ of the transitions between bands is already over 1 at 0.3 eV, the lowest energy that is looked at, so no onset is given. A clear window, in which it stays under 1 just above the plasmon, is looked for only where the plasmon lies under 5 eV.", "At 633 nm, by axis, ε is −2.5 + 14i across c and −10 + 25i along c. Depending on the polarisation, it reflects 52% across c and 66% along c, a contrast of 14 points.", "The absorption of a small sphere of it in water has no strong, clear peak between 0.5 and 5 eV, but rises to 46 μm² per μm³ by 5 eV. The sphere's plasmon needs ε₁ near −3.5 and a small ε₂.", "From 2.97 eV to 3.55 eV, ε₁ is negative for one polarisation and positive for another, and that is the widest of several such stretches. But to count as hyperbolic it has to be larger in size than ε₂ in both, and no such range is 0.05 eV wide. Within that stretch it comes nearest at 3.36 eV, where ε is 0.96 + 10i across c and −1.1 + 8.4i along c."]}, "run_times": {"this_property": ["r²SCAN single point with independent-particle optics (12 atoms, 450 k-points, 127 bands, k·p interpolation between the k-points): 91 s on 4 vCPUs (AMD EPYC)."]}}